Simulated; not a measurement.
{"defect": "a vacancy of Si", "place": "2.1 Å into the Si from interface 1, Si(001) under Si₄O₅N₂", "stack": "Si₄O₅N₂ on Si(001)", "series": ["the Si vacancy in a stack of Si₄O₅N₂ on Si(001), by its depth at interface 1, Si(001) under Si₄O₅N₂"], "model": "The clean cell has 236 atoms and is 11.5 × 11.5 Å in the plane. It repeats 18 Å of Si and 11 Å of amorphous Si₄O₅N₂, with no vacuum. In the plane the Si has r²SCAN's lattice constant (a = 5.444 Å). The film is one small, fully bonded network of about 2.4 g/cm³, which stands in for the glass. The channel's atoms with one, two and three bonds to O or N number 4, 4 and 1 at interface 1, and 4, 5 and 3 at interface 2. The cell is one of 48 networks that were annealed by switching bonds under a model of springs, with six H atoms on chosen sorts of site. The learned potential PET-MAD relaxed the lowest, and r²SCAN chose among eight for a low energy, a clean gap, a small field in the channel and a usual density. The cell was aged until 47 anneals and pushes with PET-MAD proposed nothing that r²SCAN put 0.01 eV lower. r²SCAN then relaxed its atoms and its period. A real interface has many local structures, and this is only one.", "method": "Plane-wave PAW DFT in our DFT code, with waves that fade out about a cutoff of 510 eV and end at 561, the one k-point (¼, ¼, ¼) and 0.01 eV of Gaussian smearing. The meta-GGA r²SCAN and the screened hybrid HSE06 each relaxed all the atoms, at a fixed lattice. The learned potential PET-MAD, which knows no charge, relaxed 72 starts near this site and proposed 28 forms. Rough neutral single points, and then the relaxed states' orbitals, suggested which charges could be stable with the Fermi level between about -0.2 and 1.4 eV on HSE06's scale below. No charge past ±4 was tried, nor past ±2 in a cell that differs from the clean one only by an O atom or an added H. r²SCAN relaxed the likeliest forms, and some that were built by rule, with the charge +4, +3, +2, +1, 0, −1, −2, −3 or −4. In each charge that it held, it also relaxed any new form among the lowest two that another learned potential found from those forms and 32 or more distortions. That search had two rounds, whose starts and forms are counted together, repeats included. The second had more and other distortions, and handed up to twice as many forms to r²SCAN. HSE06 relaxed the lowest of them and further starts, with the charge +2, +1, 0, −1 or −2. Each charge's lowest state was then solved again, in every functional, with a free spin and a search for lower electronic states. A charge counts only if it stays at the defect. Its periodic images are removed by this study's own solution of Komsa and Pasquarello's model, with a Gaussian charge and a fitted dipole between layers of calculated permittivity, lined up at the far atoms. As a check, HSE06 relaxed each state again in a cell of twice the area, without that search. A layer's band edges are calculated apart, in the same functional on a k-mesh, and lined up by the potential at its inner atoms. They are the bulk material's, and lack a thin layer's confinement, though a monolayer's are those of the lone sheet. A crystal's have r²SCAN's shift from spin–orbit coupling, which nothing else has, and a glass's lie in the tails of its bands. No energy has vibrations or temperature.", "known_errors": "Against 10 measured levels of dangling bonds at Si and SiC under SiO₂, HSE06 was 0.58 eV off on average (28% of the gap). That failed our check, as it did no better between like cases than predicting no change. On Si its +1/0 levels were on average 0.31 eV too low (28%), and its 0/−1 levels 0.13 eV too high (12%). On SiC those of a C adatom over a second-layer C, which may not be the measured centre, were 2.01 eV too high (62%). Against 46 measured levels of main-group defects in bulk crystals, placed in the middle of such stacks' channels, HSE06 gave a value for 43, and was 0.13 eV off on average (7% of the gap). That missed our marks, but beat predicting no change between like cases. Against 24 measured levels of transition metals placed likewise, HSE06 was 0.18 eV off on average (13% of the gap). That passed our check. Against 9 measured levels in insulators, which are less surely assigned, HSE06 gave a value for 7, and was 0.54 eV off on average (8% of the insulator's calculated gap), mostly too low. That missed our marks, but beat predicting no change between like cases. Against 36 measured valence offsets at insulators, HSE06 was 0.73 eV off on average (36% of their size), mostly too low. That missed our marks, but beat predicting no change between like cases. HSE06's isotropic hyperfine couplings were a median of 22% from 9 measured ones. That missed our marks, but beat predicting no change between like cases. A 4×4 k-mesh moved r²SCAN's formation energies of seven defects by up to 0.03 eV (about 1%) in a stack on Si that is 12 Å wide, and a Si vacancy's by 0.18 eV (about 5%) in one of 11 Å. The search for forms had one round unless the method says two, and it can miss a lower one, above all in a glass. After one round, a harder search put some charge over 0.1 eV lower in r²SCAN in 18 of 70 random defects, by 0.55 eV on average (19% of those formation energies) and up to 1.3. After two, a third round did so in 8 of 50 others, by 0.47 eV on average (23% of those formation energies) and up to 1.0. A state with fewer than two unpaired electrons had our DFT code's light search for lower electronic states, and its standard one lowered none of 180 such states. In 139 defects, VASP's r²SCAN levels on the same structures differed by 0.02 eV on average (0.8% of the first layer's HSE06 gap).", "notes": ["In r²SCAN charge 0 lies 0.18 eV lower, by its relaxation alone, once the defect has moved to a site nearby, which isn't counted here.", "In charge +2 and +1 the atoms ended in different forms in HSE06 and r²SCAN, so part of their difference is one of structure.", "HSE06's charge 0 has opposed spins, and is a broken-symmetry state.", "At a level outside the gap of Si, one of the two charges would in time give its carrier to those bands. It stays at the defect here, since this thin cell's gap is wider or its own atoms hold it."], "conventions": "Edges, levels and orbitals count from each functional's own valence edge of Si, where that layer comes nearest to the defect. A formation energy has the Fermi level there, and exchanges atoms with Si. A solid element has its r²SCAN structure, a dense k-mesh, and no spin unless it's Cr, Mn, Fe, Co or Ni. Atoms keep their numbers in the clean stack. The near atoms' places count from the defect's centre, with z across the layers. Each is at its periodic image nearest that, so a bond may cross the cell's edge. An IAO charge is an atom's charge in our DFT code's intrinsic atomic orbitals. A distortion includes any shift of whole layers against each other, which so small a cell can exaggerate.", "the_site_in_the_clean_stack_in_HSE06": {"atoms": [{"atom": "Si102", "bonds_angstrom": ["Si 2.379", "Si 2.380", "Si 2.399", "Si 2.409"], "bond_angles_degrees": [95.0, 95.7, 105.0, 116.4, 117.6, 119.4], "iao_charge": -0.08}], "distances_between_its_neighbours_angstrom": [3.51, 3.55, 3.79, 4.06, 4.1, 4.15]}, "band_edges_eV": {"HSE06": {"Si": {"valence": 0.0, "conduction": 1.13}, "amorphous Si₄O₅N₂": {"valence": -2.5, "conduction": 3.5}}, "HISS": {"Si": {"valence": 0.0, "conduction": 1.41}, "amorphous Si₄O₅N₂": {"valence": -2.83, "conduction": 4.04}}, "TASK": {"Si": {"valence": 0.0, "conduction": 1.0}, "amorphous Si₄O₅N₂": {"valence": -2.38, "conduction": 4.24}}, "r²SCAN": {"Si": {"valence": 0.0, "conduction": 0.76}, "amorphous Si₄O₅N₂": {"valence": -2.1, "conduction": 2.93}}, "G₀W₀ from HSE06, in the bulk crystal, on HSE06's scale, with no like correction to the defect's levels": {"known_error": "G₀W₀'s edges aren't shown to be better than the hybrids'. It has no vertex terms or vibrations, its gap of Si is 1.41 eV, or 26% over the 1.12 measured at room temperature, and a start from r²SCAN made seven crystals' gaps 6 to 15% narrower.", "Si": {"valence": -0.55, "conduction": 0.86}}}, "lowest held charges as the Fermi level rises through the gap of Si": {"HSE06": ["+1", "0", "−1"], "HISS": ["+1", "0", "−1"], "TASK": ["+1", "0", "−1"], "r²SCAN": ["0", "−1"]}, "charge_transition_levels": [{"charges": "+2/+1", "eV": {"HSE06": -0.15, "HISS": -0.05, "TASK": -0.53}, "against Si": {"under the valence edge": ["HSE06", "HISS", "TASK", "r²SCAN"]}, "in_HSE06": {"both_charges_can_be_the_lowest": true, "mass_weighted_distortion_angstrom_root_u": 3.0, "from the edges of Si, eV": {"over_valence": -0.15, "under_conduction": 1.27}, "from the edges of amorphous Si₄O₅N₂, eV": {"over_valence": 2.35, "under_conduction": 3.65}, "at the fixed atoms of charge +2": {"vertical_level_eV": 0.35, "relaxation_energy_eV": 0.49}, "eV in a cell of twice the area": -0.16}}, {"charges": "+1/0", "eV": {"HSE06": 0.4, "HISS": 0.47, "TASK": 0.14, "r²SCAN": -0.03}, "against Si": {"in the gap": ["HSE06", "HISS", "TASK"], "under the valence edge": ["r²SCAN"]}, "in_HSE06": {"both_charges_can_be_the_lowest": true, "mass_weighted_distortion_angstrom_root_u": 9.5, "note": "The two charges differ in their bonds, so the distortion and any relaxation energy include that rebonding, which may have a barrier.", "from the edges of Si, eV": {"over_valence": 0.4, "under_conduction": 0.72}, "from the edges of amorphous Si₄O₅N₂, eV": {"over_valence": 2.9, "under_conduction": 3.1}, "at the fixed atoms of charge +1": {"vertical_level_eV": 0.98, "relaxation_energy_eV": 0.57}, "at the fixed atoms of charge 0": {"vertical_level_eV": -0.06, "relaxation_energy_eV": 0.46}, "eV in a cell of twice the area": 0.35}}, {"charges": "0/−1", "eV": {"HSE06": 0.8, "HISS": 1.14, "TASK": 0.6, "r²SCAN": 0.59}, "against Si": {"in the gap": ["HSE06", "HISS", "TASK", "r²SCAN"]}, "in_HSE06": {"both_charges_can_be_the_lowest": true, "mass_weighted_distortion_angstrom_root_u": 2.4, "from the edges of Si, eV": {"over_valence": 0.8, "under_conduction": 0.33}, "from the edges of amorphous Si₄O₅N₂, eV": {"over_valence": 3.3, "under_conduction": 2.7}, "at the fixed atoms of charge 0": {"vertical_level_eV": 1.11, "relaxation_energy_eV": 0.31}, "at the fixed atoms of charge −1": {"vertical_level_eV": 0.52, "relaxation_energy_eV": 0.28}, "eV in a cell of twice the area": 0.78}}, {"charges": "−1/−2", "eV": {"HSE06": 1.45, "HISS": 1.84, "TASK": 1.34, "r²SCAN": 1.15}, "against Si": {"over the conduction edge": ["HSE06", "HISS", "TASK", "r²SCAN"]}, "in_HSE06": {"both_charges_can_be_the_lowest": true, "from the edges of Si, eV": {"over_valence": 1.45, "under_conduction": -0.32}, "from the edges of amorphous Si₄O₅N₂, eV": {"over_valence": 3.95, "under_conduction": 2.06}, "at the fixed atoms of charge −2": {"vertical_level_eV": 1.05, "relaxation_energy_eV": 0.39}, "eV in a cell of twice the area": 1.38}}], "U = E(q+1) + E(q−1) − 2E(q), in eV, by q": {"+1": {"HSE06": 0.55, "HISS": 0.52, "TASK": 0.66}, "0": {"HSE06": 0.4, "HISS": 0.67, "TASK": 0.46, "r²SCAN": 0.62}, "−1": {"HSE06": 0.65, "HISS": 0.7, "TASK": 0.74, "r²SCAN": 0.56}}, "charge_states": [{"charge": "+2", "formation_energy_eV": {"HSE06": 3.5, "HISS": 3.55, "r²SCAN": 3.86}, "in_HSE06": {"net_spin_moment_mu_B": 0, "atoms": [{"atom": "Si110", "bonds_angstrom": {"O224": 1.681, "Si101": 2.401, "Si94": 2.518, "Si95": 2.622}, "bond_angles_degrees": [89.8, 98.4, 99.5, 110.3, 121.6, 134.9], "iao_charge": 0.58, "iao_charge_in_the_clean_stack": 0.55}, {"atom": "Si95", "bonds_angstrom": {"Si105": 2.352, "Si83": 2.375, "Si86": 2.487, "Si110": 2.622}, "bond_angles_degrees": [97.0, 99.4, 101.3, 106.9, 114.6, 133.6], "iao_charge": -0.07, "iao_charge_in_the_clean_stack": -0.02}, {"atom": "Si94", "bonds_angstrom": {"Si104": 2.371, "Si82": 2.385, "Si84": 2.455, "Si110": 2.518}, "bond_angles_degrees": [94.9, 99.8, 101.6, 112.2, 114.4, 133.6], "iao_charge": -0.04, "iao_charge_in_the_clean_stack": 0.01}, {"atom": "Si111", "bonds_angstrom": {"O197": 1.579, "Si107": 2.3, "Si114": 2.356}, "bond_angles_degrees": [106.5, 116.2, 125.7], "iao_charge": 0.83, "iao_charge_in_the_clean_stack": 0.58}, {"atom": "Si109", "bonds_angstrom": {"O222": 1.61, "H119": 1.641, "Si105": 2.332, "Si100": 2.386}, "bond_angles_degrees": [91.9, 99.1, 101.8, 109.8, 114.2, 131.1], "iao_charge": 0.82, "iao_charge_in_the_clean_stack": 0.55}], "distances_across_the_defect_angstrom": {"Si110–Si94": 2.52, "Si110–Si95": 2.62, "Si95–Si94": 3.63, "Si95–Si111": 3.84, "Si110–Si111": 4.29, "Si94–Si111": 4.75}, "new_bonds_angstrom": {"Si94–Si110": 2.52, "Si95–Si110": 2.62, "Si109–H119": 1.64}, "broken_bonds_angstrom": {"Si109–Si110": 4.5}, "largest_move_of_a_host_atom_angstrom": {"within 5 Å": 1.34, "beyond": 0.24}, "localised_orbitals": [{"eV": 0.31, "spin": "both", "filling": 0.0, "share_on_the_near_atoms": 0.71, "largest_shares": {"Si111": 0.41}}, {"eV": 1.04, "spin": "both", "filling": 0.0, "share_on_the_near_atoms": 0.52, "largest_shares": {"Si110": 0.12, "Si95": 0.08, "Si94": 0.07, "Si84": 0.04}}], "included_correction_for_periodic_images_eV": 0.26, "near_atoms_angstrom": {"Si110": [-1.47, 0.28], "Si95": [-0.38, -1.6, -1.25], "Si94": [-0.36, 2.02, -1.23], "O224": [-1.7, 0.52, 1.86], "Si111": [2.55, -0.9, 1.13], "Si86": [1.56, -1.67, -2.8], "Si105": [-3.69, -0.17], "Si84": [1.65, 2.02, -2.64], "Si114": [1.81, -3.13, 0.95], "Si101": [-3.76, 0.01, -0.43], "O207": [1.64, 2.62, 2.3], "O223": [1.15, 3.75], "O197": [2.81, -0.64, 2.67], "Si107": [3.96, 0.17, -0.33], "Si83": [-2.08, -1.84, -2.9], "Si104": [-0.03, 4.07, -0.07], "Si82": [-2.09, 2.08, -2.86], "Si109": [-2.09, -4.09, 1.1], "O222": [-1.76, -3.88, 2.66], "Si100": [-4.14, -3.88, -0.11], "H119": [-2.18, -5.73, 1.07]}}, "change of HSE06's formation energy in a cell of twice the area, eV": 0.05, "higher_forms_without_the_electronic_search": {"HSE06": [{"eV_higher": 0.15, "net_spin_moment_mu_B": 0}], "r²SCAN": [{"eV_higher": 0.04, "net_spin_moment_mu_B": 0}, {"eV_higher": 0.22, "net_spin_moment_mu_B": 0, "new_bonds_angstrom": {"Si111–N136": 2.1}}, {"eV_higher": 0.76, "net_spin_moment_mu_B": 0, "new_bonds_angstrom": {"Si110–Si111": 2.51}, "broken_bonds_angstrom": {"Si101–Si110": 4.0}}]}}, {"charge": "+1", "formation_energy_eV": {"HSE06": 3.35, "HISS": 3.5, "r²SCAN": 3.65}, "in_HSE06": {"net_spin_moment_mu_B": 1, "atoms": [{"atom": "Si110", "bonds_angstrom": {"O224": 1.689, "Si101": 2.42, "Si94": 2.514, "Si95": 2.603}, "bond_angles_degrees": [90.3, 96.9, 99.6, 110.1, 121.1, 136.3], "iao_charge": 0.58, "iao_charge_in_the_clean_stack": 0.55}, {"atom": "Si95", "bonds_angstrom": {"Si105": 2.358, "Si83": 2.367, "Si86": 2.487, "Si110": 2.603}, "bond_angles_degrees": [97.5, 100.0, 101.0, 108.6, 114.1, 132.7], "iao_charge": -0.05, "iao_charge_in_the_clean_stack": -0.02}, {"atom": "Si94", "bonds_angstrom": {"Si104": 2.374, "Si82": 2.385, "Si84": 2.455, "Si110": 2.514}, "bond_angles_degrees": [95.3, 99.4, 102.1, 112.6, 113.6, 133.4], "iao_charge": -0.03, "iao_charge_in_the_clean_stack": 0.01}, {"atom": "Si111", "bonds_angstrom": {"O197": 1.624, "Si107": 2.355, "Si114": 2.385}, "bond_angles_degrees": [99.1, 105.9, 111.0], "iao_charge": 0.52, "iao_charge_in_the_clean_stack": 0.58}, {"atom": "Si109", "bonds_angstrom": {"O222": 1.615, "H119": 1.651, "Si105": 2.331, "Si100": 2.39}, "bond_angles_degrees": [91.7, 98.4, 101.8, 109.6, 116.3, 129.7], "iao_charge": 0.81, "iao_charge_in_the_clean_stack": 0.55}], "distances_across_the_defect_angstrom": {"Si110–Si94": 2.51, "Si110–Si95": 2.6, "Si95–Si94": 3.63, "Si95–Si111": 3.64, "Si110–Si111": 3.81, "Si94–Si111": 4.35}, "new_bonds_angstrom": {"Si94–Si110": 2.51, "Si95–Si110": 2.6, "Si109–H119": 1.65}, "broken_bonds_angstrom": {"Si109–Si110": 4.46}, "largest_move_of_a_host_atom_angstrom": {"within 5 Å": 1.33, "beyond": 0.24}, "hirshfeld_spins": {"Si111": 0.5}, "hyperfine_couplings_MHz": [{"atom": "Si111", "isotope": "Si-29", "isotropic": -380.8, "principal_values": [-500.1, -322.6, -319.8]}, {"atom": "Si114", "isotope": "Si-29", "isotropic": -60.5, "principal_values": [-76.3, -53.6, -51.5]}, {"atom": "Si107", "isotope": "Si-29", "isotropic": -44.3, "principal_values": [-58.7, -37.9, -36.2]}, {"atom": "Si106", "isotope": "Si-29", "isotropic": -41.7, "principal_values": [-46.8, -39.5, -38.7]}], "localised_orbitals": [{"eV": -0.5, "spin": "up", "filling": 1.0, "share_on_the_near_atoms": 0.5, "largest_shares": {"Si111": 0.26, "Si107": 0.05, "Si114": 0.04, "O197": 0.04}}, {"eV": 0.96, "spin": "down", "filling": 0.0, "share_on_the_near_atoms": 0.65, "largest_shares": {"Si111": 0.26, "Si110": 0.07, "Si95": 0.05, "Si114": 0.05}}, {"eV": 1.33, "spin": "up", "filling": 0.0, "share_on_the_near_atoms": 0.45, "largest_shares": {"Si110": 0.09, "Si94": 0.07, "Si95": 0.06, "Si112": 0.05}}, {"eV": 1.36, "spin": "down", "filling": 0.0, "share_on_the_near_atoms": 0.44, "largest_shares": {"Si110": 0.09, "Si94": 0.06, "Si95": 0.05, "Si101": 0.05}}], "included_correction_for_periodic_images_eV": 0.07, "near_atoms_angstrom": {"Si110": [-1.43, 0.25], "Si95": [-0.39, -1.63, -1.26], "Si94": [-0.34, 2.0, -1.22], "Si111": [2.14, -0.65, 1.17], "O224": [-1.69, 0.51, 1.86], "Si86": [1.57, -1.68, -2.79], "Si114": [1.84, -3.01, 0.96], "Si105": [-0.14, -3.69, -0.14], "Si84": [1.67, 2.01, -2.63], "Si101": [-3.76, 0.0, -0.41], "Si107": [3.86, 0.12, -0.24], "O197": [2.74, -0.6, 2.68], "O207": [1.65, 2.65, 2.31], "O223": [1.16, 3.76], "Si83": [-2.08, -1.86, -2.9], "Si104": [-0.03, 4.06, -0.08], "Si82": [-2.08, 2.07, -2.85], "Si109": [-2.08, -4.08, 1.08], "O222": [-1.79, -3.88, 2.65], "Si100": [-4.14, -3.88, -0.12], "H119": [-2.17, -5.73, 1.06]}}, "change of HSE06's formation energy in a cell of twice the area, eV": 0.03, "higher_forms_without_the_electronic_search": {"HSE06": [{"eV_higher": 0.15, "net_spin_moment_mu_B": 1}, {"eV_higher": 0.22, "net_spin_moment_mu_B": 1, "new_bonds_angstrom": {"Si111–N136": 2.07}}, {"eV_higher": 0.28, "net_spin_moment_mu_B": 1}], "r²SCAN": [{"eV_higher": 0.03, "net_spin_moment_mu_B": 1}, {"eV_higher": 0.19, "net_spin_moment_mu_B": 1, "new_bonds_angstrom": {"Si111–N136": 2.11}}]}}, {"charge": "0", "formation_energy_eV": {"HSE06": 3.75, "HISS": 3.97, "r²SCAN": 3.62}, "in_HSE06": {"net_spin_moment_mu_B": 0, "atoms": [{"atom": "Si110", "bonds_angstrom": {"O224": 1.659, "Si101": 2.344, "Si109": 2.465}, "bond_angles_degrees": [103.6, 109.4, 120.6], "iao_charge": 0.58, "iao_charge_in_the_clean_stack": 0.55}, {"atom": "Si95", "bonds_angstrom": {"Si105": 2.362, "Si83": 2.364, "Si86": 2.484}, "bond_angles_degrees": [97.6, 102.5, 106.4], "iao_charge": -0.09, "iao_charge_in_the_clean_stack": -0.02}, {"atom": "Si94", "bonds_angstrom": {"Si84": 2.332, "Si104": 2.35, "Si82": 2.361}, "bond_angles_degrees": [108.3, 110.7, 112.9], "iao_charge": -0.04, "iao_charge_in_the_clean_stack": 0.01}, {"atom": "Si111", "bonds_angstrom": {"O197": 1.632, "Si107": 2.352, "Si114": 2.381}, "bond_angles_degrees": [99.1, 104.6, 109.9], "iao_charge": 0.5, "iao_charge_in_the_clean_stack": 0.58}], "distances_across_the_defect_angstrom": {"Si110–Si95": 2.74, "Si95–Si111": 3.59, "Si95–Si94": 3.71, "Si110–Si111": 4.08, "Si110–Si94": 4.16, "Si94–Si111": 4.39}, "largest_move_of_a_host_atom_angstrom": {"within 5 Å": 0.5, "beyond": 0.22}, "hirshfeld_spins": {"Si111": 0.53, "Si94": -0.5}, "localised_orbitals": [{"eV": -0.08, "spin": "up", "filling": 1.0, "share_on_the_near_atoms": 0.66, "largest_shares": {"Si111": 0.34, "Si107": 0.06}}, {"eV": -0.05, "spin": "down", "filling": 1.0, "share_on_the_near_atoms": 0.5, "largest_shares": {"Si94": 0.24, "Si95": 0.04, "Si104": 0.04, "Si105": 0.04}}, {"eV": 1.13, "spin": "up", "filling": 0.0, "share_on_the_near_atoms": 0.63, "largest_shares": {"Si94": 0.36}}, {"eV": 1.4, "spin": "down", "filling": 0.0, "share_on_the_near_atoms": 0.49, "largest_shares": {"Si111": 0.14, "Si95": 0.08, "Si110": 0.06, "Si86": 0.04}}, {"eV": 1.57, "spin": "down", "filling": 0.0, "share_on_the_near_atoms": 0.39, "largest_shares": {"Si111": 0.14, "Si110": 0.05, "Si107": 0.04, "Si95": 0.03}}], "included_correction_for_periodic_images_eV": 0.0, "near_atoms_angstrom": {"Si95": [-0.37, -1.59, -1.27], "Si110": [-1.98, -0.79, 0.8], "Si111": [2.08, -0.66, 1.18], "Si94": [-0.05, 2.1, -1.49], "O224": [-1.93, 0.25, 2.09], "Si86": [1.57, -1.63, -2.82], "Si114": [1.82, -3.01, 0.93], "Si105": [-0.17, -3.66, -0.15], "Si107": [3.77, 0.12, -0.25], "O197": [2.75, -0.63, 2.67], "O207": [1.66, 2.63, 2.32], "O223": [-0.22, 1.15, 3.72], "Si101": [-3.89, -0.11, -0.38], "Si84": [1.87, 2.12, -2.8], "Si104": [0.0, 3.98, -0.08], "Si109": [-2.06, -3.23, 1.16], "Si83": [-2.07, -1.86, -2.88], "Si82": [-1.99, 2.02, -2.84]}}, "change of HSE06's formation energy in a cell of twice the area, eV": -0.02, "higher_forms_without_the_electronic_search": {"r²SCAN": [{"eV_higher": 0.29, "net_spin_moment_mu_B": 0}, {"eV_higher": 0.52, "net_spin_moment_mu_B": 0, "new_bonds_angstrom": {"Si95–Si110": 2.63, "Si111–N136": 2.14}}]}}, {"charge": "−1", "formation_energy_eV": {"HSE06": 4.55, "HISS": 5.11, "r²SCAN": 4.22}, "in_HSE06": {"net_spin_moment_mu_B": 1, "atoms": [{"atom": "Si110", "bonds_angstrom": {"O224": 1.669, "Si101": 2.349, "Si109": 2.449}, "bond_angles_degrees": [102.7, 109.6, 120.0], "iao_charge": 0.57, "iao_charge_in_the_clean_stack": 0.55}, {"atom": "Si95", "bonds_angstrom": {"Si83": 2.375, "Si105": 2.379, "Si86": 2.501}, "bond_angles_degrees": [95.9, 101.2, 104.6], "iao_charge": -0.04, "iao_charge_in_the_clean_stack": -0.02}, {"atom": "Si94", "bonds_angstrom": {"Si84": 2.354, "Si104": 2.387, "Si82": 2.393}, "bond_angles_degrees": [98.9, 101.7, 103.1], "iao_charge": -0.28, "iao_charge_in_the_clean_stack": 0.01}, {"atom": "Si111", "bonds_angstrom": {"O197": 1.639, "Si107": 2.352, "Si114": 2.386}, "bond_angles_degrees": [98.8, 104.4, 110.6], "iao_charge": 0.5, "iao_charge_in_the_clean_stack": 0.58}], "distances_across_the_defect_angstrom": {"Si110–Si95": 2.64, "Si95–Si94": 3.36, "Si95–Si111": 3.53, "Si110–Si94": 3.86, "Si110–Si111": 4.05, "Si94–Si111": 4.07}, "largest_move_of_a_host_atom_angstrom": {"within 5 Å": 0.57, "beyond": 0.24}, "hirshfeld_spins": {"Si111": 0.53}, "hyperfine_couplings_MHz": [{"atom": "Si111", "isotope": "Si-29", "isotropic": -475.2, "principal_values": [-600.3, -414.6, -410.8]}, {"atom": "Si114", "isotope": "Si-29", "isotropic": -69.0, "principal_values": [-85.1, -62.3, -59.6]}, {"atom": "Si107", "isotope": "Si-29", "isotropic": -42.7, "principal_values": [-55.6, -36.8, -35.6]}, {"atom": "Si106", "isotope": "Si-29", "isotropic": -46.0, "principal_values": [-52.2, -43.5, -42.4]}], "localised_orbitals": [{"eV": 0.24, "spin": "up", "filling": 1.0, "share_on_the_near_atoms": 0.69, "largest_shares": {"Si111": 0.35, "Si107": 0.06}}, {"eV": 0.56, "spin": "down", "filling": 1.0, "share_on_the_near_atoms": 0.68, "largest_shares": {"Si94": 0.31, "Si95": 0.06, "Si104": 0.05, "Si110": 0.05}}, {"eV": 0.57, "spin": "up", "filling": 1.0, "share_on_the_near_atoms": 0.67, "largest_shares": {"Si94": 0.32, "Si104": 0.05}}, {"eV": 1.83, "spin": "down", "filling": 0.0, "share_on_the_near_atoms": 0.51, "largest_shares": {"Si111": 0.2, "Si95": 0.05, "Si110": 0.05, "Si107": 0.04}}], "included_correction_for_periodic_images_eV": 0.06, "near_atoms_angstrom": {"Si95": [-0.38, -1.54, -1.22], "Si94": [-0.04, 1.8, -1.3], "Si110": [-1.96, -0.81, 0.78], "Si111": [2.07, -0.66, 1.17], "O224": [-1.91, 0.23, 2.08], "Si86": [1.55, -1.6, -2.8], "Si114": [1.8, -3.01, 0.92], "Si105": [-0.19, -3.67, -0.17], "Si107": [3.77, 0.13, -0.25], "O197": [2.74, -0.64, 2.66], "O207": [1.66, 2.63, 2.33], "Si101": [-3.87, -0.1, -0.38], "Si104": [0.01, 3.89, -0.15], "O223": [-0.22, 1.14, 3.72], "Si84": [1.79, 2.14, -2.75], "Si82": [-1.89, 2.04, -2.79], "Si83": [-2.07, -1.83, -2.87], "Si109": [-2.07, -3.23, 1.15]}}, "change of HSE06's formation energy in a cell of twice the area, eV": -0.04, "higher_forms_without_the_electronic_search": {"r²SCAN": [{"eV_higher": 0.23, "net_spin_moment_mu_B": 1}, {"eV_higher": 0.55, "net_spin_moment_mu_B": 1, "new_bonds_angstrom": {"Si83–Si105": 2.63, "Si86–Si111": 2.44, "Si94–Si95": 2.37, "Si95–Si110": 2.36, "Si95–Si111": 2.29, "Si105–Si111": 2.33, "Si114–O197": 1.68}, "broken_bonds_angstrom": {"Si83–Si95": 2.68, "Si86–Si95": 3.63, "Si95–Si105": 3.24, "Si105–Si114": 3.85, "Si107–Si111": 3.33, "Si111–O197": 3.48}}, {"eV_higher": 0.65, "net_spin_moment_mu_B": 1, "new_bonds_angstrom": {"Si109–O224": 1.65, "Si110–Si169": 2.43}, "broken_bonds_angstrom": {"Si109–Si110": 3.23, "Si169–O224": 3.2}}]}}, {"charge": "−2", "formation_energy_eV": {"HSE06": 6.0, "HISS": 6.95, "r²SCAN": 5.36}, "in_HSE06": {"net_spin_moment_mu_B": 0, "atoms": [{"atom": "Si110", "bonds_angstrom": {"O224": 1.678, "Si101": 2.38, "Si109": 2.455}, "bond_angles_degrees": [99.5, 107.2, 120.0], "iao_charge": 0.56, "iao_charge_in_the_clean_stack": 0.55}, {"atom": "Si95", "bonds_angstrom": {"Si83": 2.365, "Si105": 2.381, "Si86": 2.482}, "bond_angles_degrees": [96.9, 101.0, 105.9], "iao_charge": -0.03, "iao_charge_in_the_clean_stack": -0.02}, {"atom": "Si94", "bonds_angstrom": {"Si84": 2.356, "Si104": 2.392, "Si82": 2.392}, "bond_angles_degrees": [98.4, 102.0, 102.7], "iao_charge": -0.26, "iao_charge_in_the_clean_stack": 0.01}, {"atom": "Si111", "bonds_angstrom": {"O197": 1.697, "Si114": 2.424, "Si107": 2.438}, "bond_angles_degrees": [91.7, 94.5, 97.8], "iao_charge_in_the_clean_stack": 0.58}], "distances_across_the_defect_angstrom": {"Si110–Si95": 2.65, "Si95–Si94": 3.36, "Si95–Si111": 3.47, "Si110–Si111": 3.69, "Si110–Si94": 3.78, "Si94–Si111": 3.89}, "largest_move_of_a_host_atom_angstrom": {"within 5 Å": 0.52, "beyond": 0.22}, "localised_orbitals": [{"eV": 0.88, "spin": "both", "filling": 1.0, "share_on_the_near_atoms": 0.71, "largest_shares": {"Si94": 0.23, "Si111": 0.09, "Si95": 0.07, "Si105": 0.05}}, {"eV": 1.09, "spin": "both", "filling": 1.0, "share_on_the_near_atoms": 0.73, "largest_shares": {"Si111": 0.31, "Si94": 0.09, "Si114": 0.08}}], "included_correction_for_periodic_images_eV": 0.25, "near_atoms_angstrom": {"Si95": [-0.36, -1.56, -1.25], "Si110": [-1.88, -0.79, 0.78], "Si94": [-0.04, 1.78, -1.3], "Si111": [1.77, -0.51, 1.28], "O224": [-1.94, 0.26, 2.09], "Si114": [1.83, -2.91, 0.93], "Si86": [1.56, -1.62, -2.81], "Si107": [3.64, 0.08, -0.17], "Si105": [-0.14, -3.67, -0.16], "O197": [2.72, -0.64, 2.68], "Si101": [-3.86, -0.11, -0.35], "Si104": [0.01, 3.88, -0.16], "Si84": [1.8, 2.13, -2.74], "O207": [1.68, 2.66, 2.35], "Si82": [-1.89, 2.03, -2.79], "O223": [-0.23, 1.17, 3.75], "Si109": [-2.03, -3.21, 1.14], "Si83": [-2.06, -1.85, -2.87]}}, "change of HSE06's formation energy in a cell of twice the area, eV": -0.1, "higher_forms_without_the_electronic_search": {"r²SCAN": [{"eV_higher": 0.27, "net_spin_moment_mu_B": 0, "new_bonds_angstrom": {"Si83–Si105": 2.57, "Si86–Si111": 2.45, "Si94–Si95": 2.37, "Si95–Si110": 2.34, "Si95–Si111": 2.29, "Si105–Si111": 2.32, "Si114–O197": 1.69}, "broken_bonds_angstrom": {"Si83–Si95": 2.68, "Si86–Si95": 3.61, "Si95–Si105": 3.23, "Si105–Si114": 3.96, "Si107–Si111": 3.23, "Si111–O197": 3.55}}, {"eV_higher": 0.61, "net_spin_moment_mu_B": 0, "new_bonds_angstrom": {"Si83–Si105": 2.56, "Si86–Si114": 2.47, "Si94–Si95": 2.4, "Si95–Si110": 2.37, "Si95–Si114": 2.38, "Si111–O205": 1.65}, "broken_bonds_angstrom": {"Si83–Si95": 2.68, "Si86–Si95": 3.56, "Si95–Si105": 3.15, "Si107–Si111": 3.52, "Si114–O205": 3.73}}, {"eV_higher": 0.69, "net_spin_moment_mu_B": 0, "new_bonds_angstrom": {"Si109–O224": 1.65, "Si110–Si169": 2.48}, "broken_bonds_angstrom": {"Si109–Si110": 3.26, "Si169–O224": 3.2}}]}}], "charges_tried_and_not_held": {"r²SCAN": {"+4": "a hole lay in the stack's own filled states, wholly or in part", "+3": "a hole lay in the stack's own filled states, wholly or in part", "−3": "an electron lay in the stack's own empty states, wholly or in part", "−4": "an electron lay in the stack's own empty states, wholly or in part"}}, "agreement_of_the_functionals": {"formation_energies_of_one_sign": "5 of 5"}, "run_times": ["r²SCAN relaxation in our DFT code, 61 runs (235 to 236 atoms): 60 to 1,101 s each on 16 vCPUs (AMD EPYC, Intel Xeon, Intel Xeon 6975P-C).", "search of the defect's forms with the learned potential PET-MAD, 2 runs (235 atoms): 365 to 413 s each on 16 vCPUs (Intel Xeon).", "r²SCAN single point with a search for lower states in our DFT code, 6 runs (235 to 236 atoms): 93 to 745 s each on 16 vCPUs (AMD EPYC, Intel Xeon).", "r²SCAN rough single points on the proposed forms in our DFT code, 4 runs (235 atoms): 53 to 136 s each on 16 vCPUs (AMD EPYC, AMD EPYC 9755, Intel Xeon).", "relaxations with a learned potential, and not DFT, 10 runs (235 atoms): 6 to 12 s each on one shared H100.", "r²SCAN relaxation in our DFT code, 4 runs (235 atoms): 16 to 21 s each on one H100.", "HSE06 relaxation in our DFT code, 7 runs (235 to 236 atoms): 245 to 1,674 s each on 16 vCPUs (AMD EPYC, Intel Xeon).", "HSE06 single point with a search for lower states in our DFT code (236 atoms): 29 s on one H200.", "HSE06 relaxation in our DFT code, 6 runs (235 to 471 atoms): 24 to 62 s each on one H100.", "HSE06 single point with a search for lower states in our DFT code, 4 runs (235 atoms): 31 to 41 s each on one H100.", "HSE06 single point with a search for lower states in our DFT code, 7 runs (235 atoms): 482 to 1,495 s each on 32 vCPUs (AMD EPYC, Intel Xeon).", "HISS single point with a search for lower states in our DFT code, 2 runs (235 atoms): 44 to 50 s each on one H100.", "HISS single point with a search for lower states in our DFT code (236 atoms): 48 s on one H200.", "HISS single point with a search for lower states in our DFT code, 3 runs (235 atoms): 516 to 701 s each on 32 vCPUs (AMD EPYC).", "TASK single point with a search for lower states in our DFT code, 2 runs (235 atoms): 10 to 14 s each on one H100.", "TASK single point with a search for lower states in our DFT code, 4 runs (235 to 236 atoms): 90 to 458 s each on 16 vCPUs (AMD EPYC, Intel Xeon).", "HSE06 relaxation in our DFT code (472 atoms): 36 s on one H200.", "HSE06 relaxation in our DFT code, 2 runs (471 atoms): 1,619 to 2,025 s each on 32 vCPUs (AMD EPYC, Intel Xeon)."]}